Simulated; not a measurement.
{"material": "amorphous Ge₃₉Se₆₁", "family": "selector and phase-change alloys", "design": {"base": "Se", "second": "Ge", "second_percent": 39, "third": null, "third_percent": 0, "fourth": null, "fourth_percent": 0}, "nominal_atomic_percent": {"Ge": 39.0, "Se": 61.0}, "method": "One cell of this glass, which learned potentials quenched from the melt and DFT then relaxed. One cell's values scatter about the glass's. The melts were cooled under a load, which was chosen to bring six trial glasses near their measured densities. So fast a quench leaves more disorder than a real glass has, and the composition may really crystallise or unmix. VASP then calculated the cells in r²SCAN+rVV10 at one k-point, without spin. A cell counts as relaxed if no force is over 0.15 eV/Å. A learned potential proposes how the ions follow a strain or a field, and directions in which it slides are pinned. That can leave one cell's modulus a fifth too high. The moduli are Voigt's averages, an upper bound. Neighbours are counted within 0.4 Å of the sum of their covalent radii but not across four-membered rings, and their means are over the atoms. The mean bond length averages each kind of bond's median. The formation energy is from the elements' crystals and molecules, whose runs had their own cutoff and k-meshes, with no correction. The electrons' responses are plain r²SCAN's. The spectrum is of independent electrons on a finer mesh, with the empty bands raised by HSE06's shift. Tauc's line is fitted where α is 100,000 to 400,000 per cm. The index is at 1550 nm, from that spectrum alone. The index leaves out the defects' absorption, below the Tauc gap or under 0.25 eV in r²SCAN. A nearly gapless cell's index can be a fifth from the others'.", "check_against_measurements": {"summary": "Against measurements on chalcogenide films and glasses, this method's mean error, and its root-mean-square error in a change, were: density 3% low and 4% (32 cases, and 1 with no value); Young's modulus 14% low and 20% (32 cases); index 7% high and 11% (18 cases); dielectric constant κ 4% high and 24% (8 cases, and 2 with no value); Tauc gap 22% low and 29% (27 cases). Over amorphous materials of all sorts, they were 1% high and 2% for 50 bond lengths, and 1% high and 13% for 53 coordination numbers. Between like materials the Tauc gap did no better than predicting no change. There were too few cases to judge dielectric constant κ. No formation energy or thermal conductivity was compared.", "properties": {"density": {"bar": "met", "least_change_taken_as_resolved": "10%"}, "Young's modulus": {"bar": "missed, with an error in a change of 20%, against a bar of 13% and 44% for predicting no change", "least_change_taken_as_resolved": "22%"}, "refractive index": {"bar": "missed, with an error in a change of 11%, against a bar of 3.5% and 22% for predicting no change", "least_change_taken_as_resolved": "13%"}, "mean bond length": {"bar": "missed, with an error in a change of 2.7% among films, against a bar of 2% and 22% for predicting no change", "least_change_taken_as_resolved": "4%"}, "mean coordination number": {"bar": "missed, with an error in a change of 13% (15% among films), against a bar of 10% and 69% for predicting no change", "least_change_taken_as_resolved": "17%"}}, "failed": {"Tauc gap, between like materials": "an error in a change of 29%, against a bar of 9% and 24% for predicting no change"}}, "atoms_in_the_cell": {"Ge": 39, "Se": 61}, "density_g_per_cm3": 4.495, "youngs_modulus_gpa": 25.379, "mean_coordination": 2.76, "mean_bond_length_angstrom": 2.403, "formation_energy_ev_per_atom": -0.188, "static_dielectric_constant": 11.771, "refractive_index": 2.803, "tauc_gap_ev": 1.328, "bulk_modulus_gpa": 18.977, "shear_modulus_gpa": 9.936, "electronic_dielectric_constant": 7.545, "hse06_gap_between_levels_at_gamma_ev": 1.026, "failures": [], "structure_from_the_learned_potential": {"cubic_cell_side_angstrom": 14.048, "positions_angstrom": {"Ge": [[8.92, 0.165, 6.363], [0.988, 3.765, 6.418], [4.128, 3.555, 0.057], [13.797, 11.981, 4.572], [5.15, 5.494, 8.221], [5.765, 11.351, 11.564], [11.949, 2.706, 0.21], [5.333, 0.526, 5.921], [5.643, 8.193, 6.321], [9.277, 8.764, 3.153], [12.454, 9.621, 7.077], [5.978, 8.223, 10.126], [5.902, 9.283, 3.051], [0.756, 3.456, 12.9], [6.228, 0.82, 13.329], [4.888, 0.133, 10.046], [10.429, 5.509, 9.923], [1.772, 10.778, 7.213], [13.341, 13.104, 9.906], [4.466, 3.297, 7.222], [10.655, 5.555, 2.234], [7.631, 3.878, 0.824], [13.955, 5.974, 1.293], [13.36, 3.449, 9.548], [3.52, 11.942, 4.231], [9.618, 9.132, 9.155], [3.318, 11.436, 11.596], [1.394, 8.677, 13.044], [11.942, 3.377, 5.737], [12.531, 10.845, 13.038], [0.409, 3.951, 2.808], [11.388, 12.69, 1.959], [3.495, 8.212, 9.936], [7.779, 0.085, 3.063], [3.872, 6.996, 1.169], [9.841, 2.761, 8.886], [9.985, 12.119, 9.091], [6.91, 6.25, 3.589], [9.8, 13.327, 12.579]], "Se": [[3.586, 0.281, 4.341], [12.796, 5.709, 9.735], [10.657, 12.763, 6.793], [11.663, 0.077, 0.077], [13.52, 5.435, 13.05], [8.235, 1.092, 8.483], [4.145, 7.791, 3.587], [11.06, 13.969, 10.488], [0.563, 12.748, 6.701], [3.871, 0.818, 7.934], [9.488, 6.334, 4.133], [0.004, 12.42, 12.132], [7.058, 9.17, 8.279], [2.146, 10.261, 9.753], [6.631, 5.938, 6.398], [8.263, 1.601, 0.294], [9.834, 3.519, 11.124], [13.248, 8.713, 12.231], [9.308, 1.502, 4.493], [7.347, 8.211, 1.497], [2.572, 7.028, 11.775], [10.259, 10.886, 12.51], [6.946, 12.867, 5.824], [5.156, 11.482, 2.542], [13.473, 5.408, 5.92], [6.317, 2.652, 5.874], [11.764, 3.49, 2.71], [10.767, 8.0, 7.248], [9.657, 7.431, 10.973], [2.938, 3.533, 12.037], [2.906, 13.74, 11.313], [12.238, 10.793, 9.213], [3.986, 11.0, 6.399], [0.401, 2.213, 0.861], [9.139, 12.151, 2.402], [3.106, 4.042, 5.423], [9.548, 4.85, 7.807], [6.048, 4.709, 13.335], [3.192, 6.899, 7.972], [6.154, 1.813, 11.151], [12.06, 7.361, 1.769], [6.252, 5.875, 10.284], [13.498, 2.065, 11.479], [12.662, 10.749, 1.394], [0.656, 8.708, 6.987], [12.031, 2.067, 8.105], [6.763, 9.27, 12.086], [1.511, 3.413, 8.73], [1.541, 11.208, 3.188], [6.539, 12.51, 13.486], [9.426, 5.306, 0.217], [7.443, 9.428, 4.877], [14.013, 1.914, 5.414], [6.809, 3.833, 2.965], [4.441, 1.309, 0.741], [1.437, 7.896, 1.28], [2.625, 10.599, 13.694], [12.629, 13.832, 3.641], [12.176, 10.254, 4.796], [6.173, 12.286, 9.421], [3.159, 4.68, 1.877]]}}, "structure_relaxed_by_dft": {"cubic_cell_side_angstrom": 14.138, "positions_angstrom": {"Ge": [[8.956, 0.139, 6.506], [0.933, 4.085, 6.358], [4.208, 3.597, 0.005], [13.863, 12.036, 4.677], [5.188, 5.579, 7.944], [5.856, 11.349, 11.759], [12.067, 2.692, 0.15], [5.238, 0.508, 6.189], [5.922, 8.389, 6.269], [9.353, 8.847, 3.007], [12.471, 9.714, 7.237], [6.044, 8.323, 10.09], [5.974, 9.412, 3.009], [0.824, 3.456, 12.857], [6.29, 0.8, 13.362], [4.935, 0.004, 10.113], [10.398, 5.481, 10.021], [1.762, 10.806, 7.295], [13.403, 13.193, 10.016], [4.06, 3.431, 7.287], [10.726, 5.53, 2.2], [7.683, 3.84, 0.832], [14.086, 5.917, 1.191], [13.383, 3.498, 9.502], [3.465, 12.01, 4.308], [9.748, 9.18, 9.395], [3.41, 11.466, 11.708], [1.459, 8.665, 13.09], [12.01, 3.366, 5.676], [12.644, 10.938, 13.161], [0.4, 3.904, 2.757], [11.467, 12.812, 2.074], [3.589, 8.351, 9.88], [7.773, 0.023, 3.339], [3.965, 7.02, 1.192], [9.869, 2.727, 8.949], [9.973, 12.227, 9.307], [6.94, 6.082, 3.576], [9.9, 13.407, 12.75]], "Se": [[3.566, 0.24, 4.508], [12.743, 5.737, 9.714], [10.681, 12.821, 6.99], [11.81, 0.08, 0.158], [13.727, 5.458, 12.996], [8.242, 1.058, 8.598], [4.184, 7.944, 3.576], [11.159, 14.079, 10.674], [0.546, 12.788, 6.813], [3.764, 0.249, 8.083], [9.517, 6.353, 4.063], [0.039, 12.474, 12.229], [7.259, 9.253, 8.3], [2.147, 10.348, 9.869], [6.941, 6.155, 6.246], [8.348, 1.613, 0.157], [9.888, 3.452, 11.202], [13.355, 8.786, 12.381], [9.373, 1.482, 4.662], [7.43, 8.566, 1.36], [2.655, 7.107, 11.719], [10.366, 10.949, 12.608], [6.963, 12.99, 5.867], [5.15, 11.638, 2.656], [13.287, 5.529, 5.917], [6.049, 2.685, 6.036], [11.858, 3.451, 2.66], [10.784, 8.097, 7.37], [9.675, 7.385, 11.131], [3.033, 3.526, 12.063], [3.046, 13.782, 11.549], [12.229, 10.865, 9.37], [3.908, 10.765, 6.327], [0.453, 2.245, 0.766], [9.213, 12.267, 2.47], [2.993, 4.718, 5.434], [9.471, 4.819, 7.913], [6.13, 4.796, 13.447], [3.347, 7.224, 7.803], [6.172, 1.762, 11.177], [12.193, 7.298, 1.721], [6.222, 5.964, 10.094], [13.647, 2.085, 11.428], [12.681, 10.835, 1.428], [0.573, 8.771, 7.223], [12.051, 2.045, 8.116], [6.845, 9.245, 12.137], [1.433, 3.548, 8.668], [1.482, 11.351, 3.209], [6.619, 12.575, 13.66], [9.494, 5.264, 0.195], [7.629, 9.627, 4.756], [0.061, 2.102, 5.39], [7.009, 3.63, 3.036], [4.551, 1.36, 0.731], [1.489, 7.86, 1.249], [2.667, 10.587, 13.782], [12.677, 13.916, 3.815], [12.246, 10.309, 4.936], [6.352, 12.287, 9.656], [3.249, 4.664, 1.873]]}}, "run_times": ["melt and quench on a learned NEP in LAMMPS, and an anneal on PET-MAD-S 1.6, 6 runs (100 atoms): 710 to 750 s each on 4 vCPUs (Intel Xeon).", "r²SCAN+rVV10 relaxation in VASP, 6 runs (100 atoms): 349 to 3,459 s each on 16 vCPUs (AMD EPYC, Intel Xeon).", "r²SCAN response to a field in VASP, 4 runs (100 atoms): 1,932 to 2,663 s each on 16 vCPUs (AMD EPYC).", "r²SCAN+rVV10 force constants in VASP, 4 runs (100 atoms): 472 to 861 s each on 16 vCPUs (AMD EPYC, Intel Xeon).", "r²SCAN+rVV10 elastic constants in VASP, 6 runs (100 atoms): 705 to 1,176 s each on 16 vCPUs (AMD EPYC, Intel Xeon).", "HSE06 levels in VASP, 4 runs (100 atoms): 139 to 193 s each on 16 vCPUs (AMD EPYC, Intel Xeon).", "r²SCAN optical spectrum in VASP, 4 runs (100 atoms): 333 to 849 s each on 16 vCPUs (AMD EPYC, Intel Xeon)."]}